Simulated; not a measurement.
{"formula": "Fe(SCN)2", "space_group": "C2/m", "property": "altermagnetism and spin splitting", "method": {"name": "r²SCAN+rVV10", "program": "dft", "known_error": "Its classing of a given order agreed with a second analysis for all 137 antiferromagnets in our tests, so it is as sure as the calculated order and structure."}, "notes": ["These values belong to the calculated collinear order, which may well not be the real one, and another order would have others.", "The remaining notes are on the crystal's structure and ground state.", "Without a U, the gap in r²SCAN+rVV10 of a compound with moments on an open d shell can be several times too narrow.", "r²SCAN+rVV10 can choose the wrong magnetic order, or give one to a crystal that really has none."], "caution": "The crystal's structure or ground state is in some doubt; see the notes after the results.", "values": {"is_altermagnet": false, "largest_spin_moment_within_a_sphere_μB": 3.22}, "measured": ["Measured: ordered moment 4.95 μB (for Fe, 10 K, neutron powder diffraction)."], "structure": {"cell": {"a": 10.538, "b": 3.7, "c": 6.096, "beta": 104.9}, "sites": [["Fe", "2a", 0, 0, 0], ["C", "4i", 0.2387, 0, 0.7837], ["N", "4i", 0.1373, 0, 0.8283], ["S", "4i", 0.3826, 0, 0.7266]], "relaxed_in": "r²SCAN+rVV10", "starting_structure": "a measured one from the Crystallography Open Database"}, "ground_state": {"method": "r²SCAN+rVV10", "program": "dft", "energy_above_hull_meV_per_atom": 365, "magnetic_order": "antiferromagnetic"}, "notes_on_the_results": {"notes": ["In the calculated order, spins are opposed in all of the Fe–Fe pairs at 3.70 Å. The real crystal's pattern can be another.", "It isn't an altermagnet, since a translation takes one spin's atoms to the other's, which makes the two spins' bands the same at every k-point. None of the orders that were searched is one.", "The remaining notes are on the crystal's structure and ground state.", "In its magnetic order, a distortion shifts atoms by up to 0.01 Å, which is averaged out in the structure that is given."]}}